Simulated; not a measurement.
{"material": "amorphous Sb₃₇Se₆₃", "family": "infrared chalcogenide glasses", "design": {"base": "Sb", "second": "Se", "second_percent": 63, "third": null, "third_percent": 0, "fourth": null, "fourth_percent": 0}, "nominal_atomic_percent": {"Sb": 37.0, "Se": 63.0}, "method": "One cell of this glass. A learned potential (a NEP) made a melt of about 100 atoms at 1400 K. The DFT code then cooled it on r²SCAN+rVV10's own forces, from 1200 to 300 K at 14 K/ps under 0.3 GPa, at Γ, with large-core PAW datasets, a cutoff of 300 eV, a smearing of 0.15 eV, steps of 10 fs and a loose convergence of the electrons. It then relaxed the atoms and the volume at 0 K, with its usual datasets. One cell's values scatter about the glass's. The load was chosen to bring six trial glasses near their measured densities when a learned potential cooled them. So fast a quench leaves more disorder than a real glass has, and the composition may really crystallise or unmix. The DFT code calculated the cells in r²SCAN+rVV10 at Γ, without spin. A cell counts as relaxed if no force is over 0.15 eV/Å. A learned potential proposes how the ions follow a strain or a field, and directions in which it slides are pinned. That can leave one cell's modulus a fifth too high. The moduli are Voigt's averages, an upper bound. Neighbours are counted within 0.4 Å of the sum of their covalent radii but not across four-membered rings, and their means are over the atoms. The mean bond length averages each kind of bond's median. The formation energy is from the elements' crystals, in the same build and at the same cutoff but on their own k-meshes, with no correction. The electrons' responses are plain r²SCAN's. ε∞ and the Born charges are by perturbation theory, on a shifted 2×2×2 mesh. The spectrum is the DFT code's, of independent electrons on a 2×2×2 mesh, with the empty bands raised by HSE06's shift. Tauc's line is fitted where α is 100,000 to 400,000 per cm. The index is at 1550 nm, from that spectrum alone. The index leaves out the defects' absorption, below the Tauc gap or under 0.25 eV in r²SCAN. From that cut up to the foot of the range of Tauc's fit, or to 0.2 eV above the cut if that is higher, ε₂ is capped by a curve of Tauc's form, (1 − cut/E)², which is scaled to meet the spectrum there, so that ε₂ falls to zero with no step. That shape is a choice. The cut, and the share of ε₂ that the cap keeps, are the whole glass's. A nearly gapless cell's index can be a fifth from the others'. In plain r²SCAN this cell's gap is 1.28 eV at Γ, but 1.16 eV on the spectrum's mesh, so a gap at Γ overstates its band gap.", "check_against_measurements": "None of these values has been checked against measurements.", "atoms_in_the_cell": {"Sb": 38, "Se": 64}, "density_g_per_cm3": 5.02, "youngs_modulus_gpa": null, "mean_coordination": 2.471, "mean_bond_length_angstrom": 2.618, "formation_energy_ev_per_atom": -0.175, "static_dielectric_constant": 24.281, "refractive_index": 3.089, "tauc_gap_ev": 1.582, "bulk_modulus_gpa": null, "shear_modulus_gpa": null, "electronic_dielectric_constant": 9.531, "hse06_gap_between_levels_at_gamma_ev": 1.672, "failures": [], "structure_relaxed_by_dft": {"cubic_cell_side_angstrom": 14.74, "positions_angstrom": {"Sb": [[0.619, 2.008, 9.452], [8.521, 12.192, 8.553], [2.64, 3.359, 14.35], [14.556, 0.772, 2.641], [4.307, 3.406, 10.22], [11.351, 6.127, 6.815], [7.557, 4.39, 2.762], [11.452, 2.997, 3.402], [10.448, 4.669, 0.061], [4.873, 8.475, 6.46], [1.153, 8.426, 7.923], [12.879, 11.564, 11.041], [3.075, 8.576, 11.594], [5.654, 12.825, 6.025], [8.726, 9.057, 6.183], [4.483, 1.981, 2.97], [11.636, 12.27, 2.655], [4.716, 9.781, 1.783], [11.023, 2.812, 11.558], [6.063, 6.993, 14.204], [12.266, 9.109, 0.127], [8.003, 1.023, 4.737], [2.215, 9.77, 4.302], [11.508, 1.274, 7.883], [5.092, 11.265, 13.077], [1.723, 14.647, 12.735], [3.58, 3.185, 6.622], [0.055, 6.165, 10.958], [12.223, 8.261, 3.86], [2.017, 7.241, 0.377], [7.73, 5.328, 11.877], [9.737, 9.854, 11.72], [5.168, 14.108, 10.559], [14.367, 3.086, 5.998], [6.757, 14.594, 14.419], [0.524, 12.076, 7.206], [11.112, 0.563, 0.049], [7.975, 3.035, 8.595]], "Se": [[0.572, 10.573, 9.385], [11.936, 9.249, 10.472], [12.837, 3.114, 9.204], [7.203, 13.386, 12.079], [0.643, 2.32, 13.058], [0.556, 14.329, 10.428], [9.56, 1.158, 9.721], [12.339, 6.413, 11.877], [9.483, 7.87, 3.83], [12.824, 13.293, 0.598], [0.39, 8.267, 2.624], [1.107, 2.662, 3.938], [3.407, 12.306, 11.324], [3.48, 1.494, 8.636], [2.9, 13.569, 3.825], [11.896, 12.939, 9.006], [2.739, 1.213, 1.133], [1.172, 4.89, 1.091], [12.199, 0.645, 12.447], [9.319, 13.504, 2.528], [12.672, 12.177, 6.927], [12.412, 0.719, 4.249], [14.676, 10.138, 5.515], [5.725, 3.436, 1.172], [10.492, 12.307, 11.965], [9.387, 6.637, 13.433], [13.044, 6.012, 4.848], [12.243, 6.929, 1.425], [3.45, 10.669, 6.569], [2.861, 7.094, 9.48], [6.6, 7.712, 11.662], [1.424, 4.514, 7.273], [8.812, 13.023, 0.242], [10.403, 10.226, 1.587], [6.738, 3.324, 4.985], [3.052, 10.189, 14.432], [7.004, 0.178, 7.02], [4.217, 7.202, 1.878], [3.656, 6.42, 13.019], [10.156, 2.854, 6.314], [6.335, 9.12, 4.484], [3.535, 14.387, 5.971], [9.247, 5.91, 5.16], [9.051, 11.638, 6.019], [11.416, 8.721, 6.736], [9.134, 2.367, 2.253], [0.175, 0.829, 7.184], [14.38, 10.148, 1.412], [6.829, 9.35, 0.307], [6.156, 14.726, 2.984], [4.837, 12.963, 0.275], [5.899, 11.812, 8.422], [4.015, 1.098, 12.246], [5.172, 4.694, 8.021], [6.607, 2.349, 10.768], [0.552, 8.383, 12.232], [12.65, 4.514, 13.305], [13.857, 6.973, 8.703], [0.578, 13.295, 4.001], [8.271, 9.802, 9.559], [9.123, 2.772, 13.485], [9.084, 5.208, 9.658], [12.656, 2.606, 1.043], [2.834, 7.387, 5.201]]}}, "notes_on_the_results": {"why_null": "Values of youngs_modulus_gpa, bulk_modulus_gpa and shear_modulus_gpa that aren't known to be sound are left out."}, "run_times": ["melt and quench on a learned NEP in LAMMPS, and an anneal on PET-MAD-S 1.6, of which only 4 hot melts are used here, 6 runs (98 to 102 atoms): 1,188 to 1,775 s each on 4 vCPUs (AMD EPYC).", "r²SCAN+rVV10 dynamics in the DFT code, for one of a quench's four stages, 16 runs (98 to 102 atoms): 153 to 202 s each on one H100.", "r²SCAN+rVV10 relaxation, 4 runs (98 to 102 atoms): 79 to 129 s each on 8 vCPUs (AMD EPYC, Intel Xeon).", "r²SCAN optical spectrum and HSE06 levels in the DFT code, 4 runs (98 to 102 atoms): 116 to 170 s each on 16 vCPUs (AMD EPYC).", "r²SCAN+rVV10 elastic constants in the DFT code, with the ions' moves proposed by the learned potential PET-MAD-S 1.6, 4 runs (98 to 102 atoms): 195 to 270 s each on 16 vCPUs (AMD EPYC, Intel Xeon).", "r²SCAN response to a field in the DFT code, 4 runs (98 to 102 atoms): 21 to 28 s each on one H100.", "r²SCAN+rVV10 force constants in the DFT code, along moves proposed by the learned potential PET-MAD-S 1.6, 4 runs (98 to 102 atoms): 179 to 250 s each on 16 vCPUs (AMD EPYC, Intel Xeon)."]}